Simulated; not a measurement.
{"formula": "Ca2Au4InGe3", "space_group": "P-4m2", "property": "plasma frequency and Fermi velocity", "method": {"name": "r²SCAN", "program": "The DFT code and BoltzTraP2 26.3.1", "known_error": "In our tests on 28 metals, its plasma frequencies missed the measured ones by 13% in the median and were mostly too high, most of all in the magnets Fe and FeSn, at 1.7 and 2.6 times the measured."}, "notes": ["BoltzTraP2 interpolated the bands from 594 irreducible k-points. The sums over the Fermi surface are at 300 K, without spin–orbit coupling. The plasma frequency is Drude's, unscreened. All electrons are taken to have one mean free path λ, which isn't calculated. Correlations that make electrons heavier are left out."], "values": {"plasma_frequency_eV": 5.26, "rms_fermi_velocity_1e5_m_per_s": 7.86, "resistivity_times_mean_free_path_1e-16_ohm_m2": 14.2, "lowest_plasma_frequency_eV": 5.05, "highest_plasma_frequency_eV": 5.37, "resistivity_times_mean_free_path_along_best_axis_1e-16_ohm_m2": 13.3, "resistivity_times_mean_free_path_along_worst_axis_1e-16_ohm_m2": 16.6}, "structure": {"cell": {"a": 4.354, "c": 11.196}, "sites": [["Ca", "2g", 0, 0.5, 0.2318], ["Au", "1a", 0, 0, 0], ["Au", "1b", 0.5, 0.5, 0], ["Au", "2g", 0, 0.5, 0.6489], ["In", "1c", 0.5, 0.5, 0.5], ["Ge", "1d", 0, 0, 0.5], ["Ge", "2g", 0, 0.5, 0.8698]], "relaxed_in": "r²SCAN", "starting_structure": "a calculated one from the Alexandria database"}, "ground_state": {"method": "r²SCAN", "program": "dft", "energy_above_hull_meV_per_atom": 53, "magnetic_order": "none"}, "notes_on_the_results": {"notes": ["The plasma frequency is 5.37 eV in the ab plane and 5.05 along c, with a root mean square of 5.26. On their own k-mesh, these sums have 0.36 states per eV and atom at the Fermi level.", "The resistivity times λ is 13.3 × 10⁻¹⁶ Ω m² in the ab plane and 16.6 along c, with a harmonic mean of 14.2."]}, "run_times": {"this_property": ["r²SCAN single point with band energies (10 atoms, 200 k-points, bands at 50 k-points): 25 s on 4 vCPUs (AMD EPYC).", "r²SCAN single point with band energies, 6 runs (10 atoms, 200 k-points): from 15 s (bands at 105 k-points) to 59 s (bands at 594 k-points) on 16 vCPUs, summing to 3.5 min.", "BoltzTraP2, band interpolation and Boltzmann transport, 4 runs (10 atoms, 6 bands): from 8 s (105 irreducible k-points) to 13 s (594 irreducible k-points) on 4 vCPUs (AMD EPYC), summing to 39 s.", "Together these used 61 vCPU-minutes."]}}